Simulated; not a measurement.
{"material": "amorphous Hf₆₄Ti₃₆ oxide", "nominal_atomic_percent": {"Hf": 21.33, "O": 66.67, "Ti": 12.0}, "how_its_cells_were_made": "The learned potential PET-MAD-S 1.6 cooled 6 melts of about 100 atoms (starting temperature 4100 to 4300 K) at 90 to 95 K/ps, with its pressure corrected to DFT's, to 45% of their starting temperature, and then to 300 K in a few ps. VASP, in r²SCAN+rVV10 without spin, then relaxed each glass's atoms and volume at 0 K. Springs kept the hot anions from pairing. So fast a quench leaves more disorder than a real glass has, and the composition may really crystallise or unmix.", "cell": "Number 6 of 6. One cell's values scatter about the glass's.", "atoms_in_the_cell": {"Hf": 22, "O": 68, "Ti": 12}, "structure": {"method": "A learned potential's quench, last relaxed in r²SCAN+rVV10 by our DFT code.", "cubic_cell_side_angstrom": 10.738, "positions_angstrom": {"Hf": [[8.05, 1.07, 9.17], [6.11, 5.33, 3.49], [10.69, 7.4, 3.97], [5.91, 9.77, 6.54], [6.79, 3.35, 6.43], [0.48, 10.41, 9.36], [4.94, 0.86, 4.01], [9.01, 7.22, 9.49], [1.22, 5.78, 8.3], [9.88, 1.58, 1.33], [2.02, 10.12, 3.03], [6.73, 6.68, 6.57], [2.7, 1.08, 6.52], [0.47, 5.12, 0.67], [2.18, 7.81, 0.14], [7.78, 4.3, 0.9], [9.21, 9.74, 6.83], [4.27, 5.39, 1.04], [2.45, 2.64, 10.01], [9.87, 4.19, 3.56], [9.66, 9.35, 1.49], [2.41, 4.21, 5.58]], "O": [[5.87, 3.53, 0.56], [7.23, 6.67, 4.36], [6.76, 2.11, 4.81], [2.87, 8.98, 1.62], [10.29, 3.77, 7.85], [9.61, 5.84, 4.82], [0.58, 0.49, 2.14], [3.18, 1.28, 8.54], [9.0, 8.41, 3.4], [3.51, 2.53, 5.05], [10.67, 5.88, 2.55], [3.9, 4.35, 10.09], [8.02, 2.29, 0.21], [4.58, 6.88, 3.06], [1.98, 8.06, 4.43], [1.74, 7.69, 7.51], [9.36, 2.21, 3.27], [0.53, 8.69, 2.57], [9.97, 3.65, 1.42], [2.28, 6.03, 1.18], [6.71, 10.33, 4.55], [4.4, 7.36, 0.46], [7.87, 5.03, 6.87], [9.42, 3.4, 5.5], [1.36, 10.39, 7.41], [3.39, 5.93, 5.22], [8.05, 2.43, 7.73], [9.88, 0.76, 8.05], [2.01, 10.61, 5.03], [0.6, 9.17, 0.14], [3.98, 1.57, 0.19], [4.91, 6.62, 7.62], [10.55, 8.6, 5.71], [0.48, 6.74, 10.11], [7.45, 10.49, 7.66], [3.17, 1.23, 2.86], [9.01, 5.41, 10.55], [9.85, 8.98, 8.58], [7.88, 4.39, 2.94], [9.41, 0.12, 10.57], [8.64, 8.12, 0.46], [3.55, 8.81, 6.38], [7.77, 8.5, 6.1], [2.01, 3.35, 1.23], [1.31, 3.76, 3.85], [4.73, 0.57, 6.1], [5.02, 9.43, 8.36], [5.54, 8.05, 5.39], [10.02, 6.35, 7.86], [1.21, 2.4, 6.43], [5.0, 10.0, 0.48], [6.1, 0.91, 9.64], [6.01, 1.34, 2.39], [4.2, 4.19, 2.77], [5.83, 4.83, 5.41], [7.4, 7.19, 8.38], [8.59, 0.15, 2.34], [2.84, 9.32, 9.49], [6.5, 8.65, 2.39], [2.83, 4.38, 7.61], [4.21, 9.7, 3.55], [5.45, 3.69, 7.87], [2.97, 6.6, 9.21], [9.23, 0.57, 5.45], [6.3, 5.69, 1.44], [1.22, 4.27, 9.71], [0.86, 1.48, 10.27], [0.91, 5.34, 6.24]], "Ti": [[4.34, 4.97, 8.41], [4.36, 10.68, 9.68], [8.17, 1.02, 4.04], [2.73, 3.01, 2.84], [10.09, 2.32, 6.89], [7.26, 8.49, 3.98], [3.82, 7.55, 4.63], [1.59, 8.99, 6.17], [9.71, 5.1, 6.55], [4.78, 8.67, 1.74], [3.59, 8.07, 8.12], [5.8, 1.77, 0.64]]}}, "density": {"method": "The volume that VASP's r²SCAN+rVV10 gave after the learned potential's quench.", "known_error": "It was 4% from the measured density (root mean square) in 45 oxide glasses and dense films.", "g_per_cm3": 7.5}, "thermal_conductivity": {"method": "Calculated by the harmonic theory of Allen and Feldman, in r²SCAN+rVV10 without spin, by our plane-wave PAW DFT code. That relaxed the cell's atoms again at its volume, to 0.003 eV/Å, and found its force constants by perturbation theory, at 500 eV and Γ. They were interpolated to 4×4×4 wavevectors, with the long-ranged forces of the Born charges. A mode's diffusivity sums its couplings to the others by the heat flux, and we gave that sum's delta function a Gaussian's standard deviation of 1.1 meV, which is four spacings of the lower half of the modes. The modes have Bose–Einstein statistics, and the structure is frozen at every temperature. Anharmonicity, the long free paths of sound waves, any electrons' heat and a film's interfaces are left out.", "known_error": "It usually reads low, and it failed its check on films. For about 55 bulk oxide glasses at room temperature, it gave a median 0.8 of the measured value, and 0.65 to 1.1 for eight in ten. About a quarter of those were measured as diffusivities, which we multiplied by our own heat capacities. For 19 oxide and nitride films the median was 0.8 too, but that range was 0.5 to 1.6, and it predicted the changes between one laboratory's films no better than assuming none. In–Zn and In–Ga–Zn oxides read 0.45 to 0.75, and no oxide of Hf or Zr could be checked. Other temperatures are nearly unchecked, and the cold values can be much lower still, as Si₃N₄'s was at 100 K.", "at_300_k_w_per_m_k": 0.859, "along_x_y_and_z_at_300_k_w_per_m_k": [0.814, 0.868, 0.894], "by_temperature_w_per_m_k": {"100 K": 0.397, "150 K": 0.561, "200 K": 0.69, "250 K": 0.787, "300 K": 0.859, "400 K": 0.95, "500 K": 1.0, "600 K": 1.03}}, "dielectric_response": {"method": "Perturbation theory in r²SCAN+rVV10 by our DFT code, on a shifted 2×2×2 mesh, with the ions' part from the harmonic modes at Γ. One soft mode can dominate that part in a cell.", "known_error": "These weren't themselves checked against measurements. In 356 oxide cells both constants were a median 2% above those of a method in VASP, whose static constant erred by about 25% against measured oxides. That one was 1.6 to 1.8 times too high for five of nine films with much La or Zr, and only 0.4 to 0.6 of the four highest measured constants, those of Nb₂O₅, SrTa₂O₆, LaLuO₃ and a bismuth borate.", "electronic_dielectric_constant": 4.71, "static_dielectric_constant": 23.1, "mean_born_charges_e": {"Hf": 5.24, "O": -2.55, "Ti": 4.87}}, "run_times": ["r²SCAN+rVV10 relaxation, perturbation theory with a field and Allen–Feldman sums in our DFT code (102 atoms): 900 s on 16 vCPUs (AMD EPYC)."]}